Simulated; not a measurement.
{"formula": "Cs2TiBr4", "space_group": "I4/mmm", "property": "band gap", "method": {"name": "HSE06, without phonons or spin–orbit coupling", "program": "dft", "known_error": "In our tests on 44 magnetic insulators of 3d metals, HSE06 missed the measured gap, mostly an edge of absorption, by 0.7 eV on average, and was usually too wide."}, "notes": ["Whether the gap is direct is judged in the zone of the magnetic cell, which is twice as large as the crystal's primitive cell and folds its bands.", "Excitations within a partly filled d shell can absorb light far below this gap.", "The remaining notes are on the crystal's structure and ground state.", "r²SCAN+U+rVV10 can choose the wrong magnetic order, or give one to a crystal that really has none."], "values": {"band_gap_eV": 2.66, "gap_type": "indirect", "least_direct_gap_eV": 2.8, "sizes_of_the_largest_moments_within_atomic_spheres_μB": {"Ti": 1.63}}, "structure": {"cell": {"a": 5.399, "c": 17.618}, "sites": [["Cs", "4e", 0, 0, 0.3579], ["Ti", "2a", 0, 0, 0], ["Br", "4c", 0, 0.5, 0], ["Br", "4e", 0, 0, 0.1547]], "relaxed_in": "r²SCAN+U+rVV10 (U = 1.4 eV on Ti)", "starting_structure": "a calculated one from the Alexandria database"}, "ground_state": {"method": "r²SCAN+U+rVV10", "program": "dft", "energy_above_hull_meV_per_atom": 17, "band_gap_eV": 2.12, "magnetic_order": "antiferromagnetic"}, "run_times": {"this_property": ["HSE06 single point with band energies (14 atoms, 20 k-points, bands at 9 k-points, spin-polarised): 38 s on 16 vCPUs (Intel Xeon)."]}}